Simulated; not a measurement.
{"formula": "BaPt2Ga2", "space_group": "Fddd", "property": "orbital make-up of the electronic states", "method": {"name": "r²SCAN, with Löwdin's projections of the states", "program": "our DFT code", "known_error": "In our tests on 61 crystals, our DFT code and VASP agreed within 0.05 eV on a centre and 1 point on a share nine times in ten, but another choice of orbitals often changes a share by 10 to 60% of itself, and typically moves a centre by 0.1 eV, or by 0.3 for an early metal's d and 0.7 for a metal's p."}, "notes": ["Our DFT code projects the states on free atoms' orbitals, made orthogonal by Löwdin's method, and our own script averages over energy, so counts and shares are approximate.", "A shell's centre is the mean energy of the middle 80% of its filled states, over all its element's atoms, and its marks are the means around their 10% and 90% points. Its count includes its share of the bonds, so a formally empty shell has one too.", "Energies are from the Fermi level, and states are counted down to −12 eV, or −17 for Ba 5p, Ga 4s and Ga 4p. A shell may have gaps between its marks, so its centre is a mean and needn't be a level. Weight in a distant band can pull a mark far out, and the centre too.", "Densities of states are of both spins, and are converged to about 5%, except beside narrow peaks and in dips. Those at the Fermi level are averaged over about 0.1 eV, so beside a steep edge they take in its tail.", "The rest of the states lies in shells that aren't named, such as most elements' outer s, or in no orbital, as between the atoms. Most metals' empty p shells aren't projected on, so their neighbours' counts and shares take in part of that weight.", "The empty d shell of Ba is projected on for the shares, and not for the counts.", "The d shell of Ba is wide enough to take in part of the neighbours' states, so its weight at the Fermi level can be too high.", "These states are calculated without spin–orbit coupling, which would split Ba 5p and Pt 5d."], "caution": "The crystal's structure or ground state is in some doubt; see the notes after the results.", "structure": {"origin_choice": 2, "cell": {"a": 6.454, "b": 9.683, "c": 14.786}, "sites": [["Ba", "8a", 0.125, 0.125, 0.125], ["Pt", "16g", 0.125, 0.125, 0.4805], ["Ga", "16f", 0.125, 0.4799, 0.125]], "relaxed_in": "r²SCAN", "starting_structure": "a calculated one from the Alexandria database"}, "values": {"filled_shells": {"Ba 5p": {"electrons_per_atom": 6.0, "centre_eV": -13.68, "lower_mark_eV": -13.8, "upper_mark_eV": -12.9}, "Pt 5d": {"electrons_per_atom": 9.1, "centre_eV": -3.5, "lower_mark_eV": -5.3, "upper_mark_eV": -2.3}, "Ga 4s": {"electrons_per_atom": 1.3, "centre_eV": -6.7, "lower_mark_eV": -8.9, "upper_mark_eV": -1.9}, "Ga 4p": {"electrons_per_atom": 2.3, "centre_eV": -3.14, "lower_mark_eV": -7.3, "upper_mark_eV": -0.4}}, "states_at_the_fermi_level_per_eV_per_atom": 0.26, "mean_states_per_eV_per_atom_in_ranges_from_the_fermi_level": {"−1.5 to 0 eV": 0.34, "−0.3 to 0 eV": 0.41, "0 to 0.3 eV": 0.27, "0 to 1.5 eV": 0.44}, "shares_at_the_fermi_level_percent": {"Ga 4p": 44, "Ba 5d": 20, "Pt 5d": 20, "Ga 4s": 6, "the rest": 11}, "states_at_the_fermi_level_per_eV_per_atom_of_its_element": {"Ba 5d": 0.27, "Pt 5d": 0.13, "Ga 4s": 0.039, "Ga 4p": 0.29}}, "ground_state": {"method": "r²SCAN", "program": "our DFT code", "energy_above_hull_meV_per_atom": 18, "magnetic_order": "none"}, "notes_on_the_results": {"notes": ["Within 1.5 eV of the Fermi level the density of states, per eV and atom and averaged over about 0.1 eV, is highest (0.53) at +1.35 eV. Within 1.5 eV of the Fermi level it is lowest (0.100) at −1.05 eV.", "The remaining notes are on the crystal's structure and ground state.", "The crystal lies 18 meV per atom above another structure of this formula, one from the Materials Project in space group P2_1/c."]}, "run_times": {"this_property": ["Our DFT code, r²SCAN single point with density of states, 2 runs (10 atoms, 7×7×7 k-mesh, 13×13×13 k-mesh for the density of states): 38 to 46 s each on 16 vCPUs (AMD EPYC).", "Of these, the runs added for the analysis of the shells (methods run: r²SCAN) used 10 vCPU-minutes.", "Of these, the runs added for the analysis of the Fermi level (methods run: r²SCAN) used 12 vCPU-minutes.", "A calculation may also rest on runs that weren't added for it."]}}